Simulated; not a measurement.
{"formula": "Ag2PO3F", "space_group": "C2/c", "property": "point defect", "of": {"defect": "interstitial H"}, "method": {"name": "r²SCAN supercell at one k-point, searched from several starting structures in PBEsol, corrected for its size, and set against HSE06's band edges", "program": "VASP 6.6.1, with our DFT code for the band edges and the permittivity, and pydefect 0.10.1 for the correction"}, "notes": ["Charges from +1 to −1 were calculated, in a supercell of 112 atoms whose images lie 10.8 Å apart. There, at one mean-value k-point, away from Γ, VASP relaxed twelve defect structures with PBEsol, and then, with r²SCAN, the best at each charge that the defect held. A relaxation stops, often at its first step in the second functional, once it is predicted to gain under 4 meV more in the first or 8 meV in the second, and that gain is counted. One that runs out of steps may have up to 50 meV left. The size correction (after Kumagai and Oba) uses a static permittivity of 7.5 to 9.1 by axis.", "Only its likeliest places were calculated, so a lower one may have been missed. Only the nearest neighbours are listed, so longer bonds may be left out.", "The remaining notes are on the crystal's structure and ground state.", "r²SCAN puts Cu's and Ag's filled d levels too high, so such a compound's gap is typically 0.8 to 1.5 eV too narrow, and can close."], "caution": "Some of these results are doubtful; see the notes after them.", "structure": {"cell": {"a": 9.35, "b": 5.446, "c": 14.825, "beta": 84.83}, "sites": [["Ag", "4a", 0, 0, 0], ["Ag", "4e", 0, 0.0336, 0.25], ["Ag", "8f", 0.1255, 0.4466, 0.6768], ["P", "8f", 0.1947, 0.4506, 0.883], ["O", "8f", 0.0802, 0.2547, 0.8751], ["O", "8f", 0.1539, 0.1491, 0.1146], ["O", "8f", 0.1839, 0.3364, 0.3176], ["F", "8f", 0.1571, 0.4339, 0.4805]], "relaxed_in": "r²SCAN", "starting_structure": "a measured one from the Crystallography Open Database"}, "values": {"stable_charges": null, "transition_levels": null, "formation_energy_with_fermi_level_at_valence_band_top_eV": null, "formation_energy_with_fermi_level_in_mid_gap_eV": null}, "ground_state": {"method": "r²SCAN", "program": "our DFT code", "energy_above_hull_meV_per_atom": 4, "magnetic_order": "none"}, "notes_on_the_results": {"notes": ["The band edges are HSE06's, by our DFT code, 2.7 eV apart. Aligned by the mean electrostatic potential, HSE06's valence-band top lies 0.93 eV below r²SCAN's, and its conduction-band bottom 0.41 eV above r²SCAN's, whose gap is 1.33 eV with the supercell's settings. Unless it is said below, a deep level stays put while those edges move, so its depth changes by that edge's shift.", "The defect's levels aren't settled, since at a charge of +1 a run didn't finish or didn't settle, and at a charge of −1 the whole cell rearranged. Started from the same rearrangement, the perfect supercell gains nothing that matters in PBEsol, so the rearrangement is the defect's own, and reaches too far for this cell.", "The study goes on without counting those runs of the defect, so none of the numbers below is settled. As the Fermi level rises through the gap, the defect's charge goes from +1 to −1. (+1/−1) lies 2.10 eV above the valence-band top and 0.57 eV below the conduction-band bottom. It takes more than one electron at once (negative U), and there the charge 0 lies 0.48 eV higher by a hydrogen-like estimate.", "At a charge of +1, it has 2 O at 1.17 to 1.24 Å, and 4 O atoms have moved 0.7 to 0.9 Å off their sites. At a charge of −1, it has 3 Ag at 1.75 to 1.82 Å, and 2 O atoms have moved 0.9 to 1.0 Å away from it.", "Formation energy, not settled: 0.87 eV with the Fermi level in mid-gap (−0.47 eV at the valence-band top and 1.06 eV at the conduction-band bottom), under the conditions of growth that favour the defect most, with a chemical potential, counted from the element at 0 K, of −1.00 eV for H, in equilibrium with elemental Ag, solid Ag₃PO₄ (structure by analogy) and solid H₃PO₄ from the Materials Project. Steam and other gaseous compounds are counted only as solids at 0 K, so in a crystal that hydrogen reduces easily the true energy is higher. Where the energy is below zero, the defect would form until it had moved the Fermi level. These energies put the crystal 4 meV per atom above its competing phases of other formulas, which is within the functional's error, so it is taken as level with them, which narrows the chemical potentials' range or fixes them. From H₂ gas at 1000 K and 1 bar, whatever else that would form, H⁺ costs −0.76 eV with the Fermi level at the valence-band top.", "At a charge of +1 and −1 at least one starting structure didn't settle, or rearranged the whole cell, and is left out.", "These further numbers aren't settled. Another state at a charge of −1 isn't counted, since the whole cell rearranged. If it is counted, then by r²SCAN's own states, at +1, 0 and −1, the uncounted state at a charge of −1 misses being stable by 0.12 eV."], "on_the_method": {"known_error": "This sort of defect wasn't checked systematically, but donors' levels deeper than 0.1 eV were 0.4 eV from measured ones on average, and anion vacancies' 0.6 eV; formation energies were 0.5 eV off for Schottky and Frenkel pairs, nearly all in halides, and a like calculation of neutral oxygen vacancies was 0.8 eV off."}}, "run_times": {"this_property": ["Our DFT code, r²SCAN single point (28 atoms, 24 k-points): 15 s on 4 vCPUs (AMD EPYC).", "Our DFT code, HSE06 single point with band energies (28 atoms, 42 k-points, bands at 2 k-points): 7.6 min on 16 vCPUs (AMD EPYC).", "Our DFT code, r²SCAN single point with band energies (28 atoms, 54 k-points, bands at 4 k-points): 11 s on 16 vCPUs (AMD EPYC).", "Our DFT code, r²SCAN DFPT Γ-point phonons, permittivity and Born charges with their ground state (28 atoms, 72 k-points, further k-points of its own for the field's response): 6.0 min on 16 vCPUs (AMD EPYC).", "pydefect, finite-size charge corrections, 14 runs: 2 to 4 s each on 4 vCPUs, summing to 35 s.", "Its runs, timed or not, include those on the perfect crystal, and any on an element, but not those behind its hull of competing phases."]}}